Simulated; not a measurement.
{"formula": "LaSc2Mg9", "space_group": "R-3m", "property": "Bader charges", "method": {"name": "r²SCAN, with Bader's analysis of the density", "program": "our DFT code", "known_error": "In our tests on over 100 crystals, our DFT code's and VASP's mean charges of an element differed by 0.01 e in the median, and by about 0.3 e at most, in perchlorates, where our DFT code's match a calculation with all the electrons."}, "notes": ["A Bader charge is not an oxidation state: in a salt it's usually smaller, and in an alloy it also counts how the atoms share the space.", "Our own script averages the atoms' charges, and gives any maximum of the density on a bond between two like atoms of a non-metal or metalloid to those atoms.", "Electrons between the atoms, as in an electride, count as an atom's unless the density has a maximum there."], "caution": "Some of these results are doubtful; see the notes after them.", "values": {"mean_charges_e": {"La": 1.07, "Sc": 1.08, "Mg": null}, "mean_basin_volumes_Å3": {"La": 30.6, "Sc": 19.4, "Mg": 18.5}, "electrons_outside_the_atoms_per_formula_unit": null}, "structure": {"cell": {"a": 5.956, "c": 29.003}, "sites": [["La", "3a", 0, 0, 0], ["Sc", "6c", 0, 0, 0.1461], ["Mg", "3b", 0, 0, 0.5], ["Mg", "6c", 0, 0, 0.3342], ["Mg", "18h", 0.1635, 0.8365, 0.2465]], "relaxed_in": "r²SCAN", "starting_structure": "a calculated one from the Alexandria database"}, "ground_state": {"method": "r²SCAN", "program": "our DFT code", "energy_above_hull_meV_per_atom": 50, "magnetic_order": "antiferromagnetic", "kind_of_order_is_decided_in_this_method": false}, "notes_on_the_results": {"notes": ["The density has maxima away from the nuclei, whose 6.43 electrons per formula unit belong to no atom.", "Some are so faint that a small change of the density could remove them. Mg has +0.36 e with them and about −0.03 without, so its charge is not settled.", "The basins leave out 21% of the cell, where the density is under 0.001 electrons per bohr³ or belongs to no atom.", "The remaining notes are on the crystal's structure and ground state.", "The magnetic order is undecided, since the lowest states are too close to rank with confidence. DFT often gives a metal weak moments that the real one lacks, so this one's may not be real."]}, "run_times": {"this_property": ["Our DFT code, r²SCAN single point with Bader charges (24 atoms, 196 k-points, spin-polarised): 88 s on 16 vCPUs (AMD EPYC)."]}}